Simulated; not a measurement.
{"material": "amorphous Ge₁₃Se₆₅Te₂₂", "nominal_atomic_percent": {"Ge": 13.0, "Se": 65.0, "Te": 22.0}, "how_its_cells_were_made": "A learned potential (a NEP) cooled 6 melts of about 100 atoms (starting temperature 1200 K) at 0.7 K/ps, under 0.3 GPa, and another, PET-MAD, annealed them. VASP, in r²SCAN+rVV10 without spin, then relaxed each glass's atoms and volume at 0 K. The melts were cooled under a load, which was chosen to bring six trial glasses near their measured densities. So fast a quench leaves more disorder than a real glass has, and the composition may really crystallise or unmix.", "cells": 6, "density": {"method": "The volume that VASP's r²SCAN+rVV10 gave after the learned potential's quench.", "known_error": "It was about 4% under the measured density in 32 chalcogenide glasses and films.", "g_per_cm3": 4.58}, "thermal_conductivity": {"method": "Calculated by the harmonic theory of Allen and Feldman, in r²SCAN+rVV10 without spin, by our plane-wave PAW DFT code. That relaxed each cell's atoms again at its volume, to 0.003 eV/Å, and found its force constants by perturbation theory, at 300 eV and Γ. They were interpolated to 4×4×4 wavevectors, with the long-ranged forces of the Born charges. Those forces are left out in cells 3 and 6, and the levels there are smeared by 0.05 eV. A mode's diffusivity sums its couplings to the others by the heat flux, and we gave that sum's delta function a Gaussian's standard deviation of 0.33 to 0.34 meV, which is four spacings of the lower half of the modes. The modes have Bose–Einstein statistics, and the structure is frozen at every temperature. Anharmonicity, the long free paths of sound waves, any electrons' heat and a film's interfaces are left out.", "known_error": "It usually reads low, and it failed its check on changes. For about 35 chalcogenide glasses and films at room temperature, it gave a median of about 0.75 of the measured value, and 0.6 to 1.15 for eight in ten. Most bulk selenides read about 0.7, as did Ge₂Sb₂Te₅, the best-measured film, while one laboratory's films and two Te-rich glasses mostly read high. It followed the changes among bulk Ge–Ga–Se glasses, but among like tellurides it did worse than assuming none. Other temperatures are unchecked, and many such glasses soften or crystallise below 600 K.", "numerical_tests": "In tests on about ten chalcogenide cells, another k-point moved the value at 300 K by up to 4%, and the recommended 500 eV by about 1% at most. Leaving out the Born charges' forces lowered it by 2 to 6%. VASP's force constants, with our own sum, gave 7% more in one cell. Twice the atoms moved GeSe₂'s by −1 ± 3%.", "cautions": ["Some of these results are doubtful; see the notes after them."], "at_300_k_w_per_m_k": 0.122, "its_standard_error_over_the_cells": 0.003, "by_cell_at_300_k_w_per_m_k": {"1": 0.114, "2": 0.121, "3": 0.12, "4": 0.116, "5": 0.129, "6": 0.132}, "thermal_diffusivity_at_300_k_mm2_per_s": 0.0992, "by_temperature_w_per_m_k": {"100 K": 0.114, "150 K": 0.119, "200 K": 0.12, "250 K": 0.121, "300 K": 0.122, "400 K": 0.122, "500 K": 0.123, "600 K": 0.123}, "notes_on_the_results": {"cautions": ["In cells 2 and 6, some interpolated modes away from Γ are imaginary, and are left out.", "Cell 6: Its response to a field was very uneven, or off by over 10% by the program's estimate, so it was run again without the field."]}}, "minimum_thermal_conductivity": {"method": "Cahill and Pohl's formula, for comparison, with the speeds of sound from Voigt's averages of VASP's r²SCAN+rVV10 elastic constants. For those a learned potential proposed how the ions follow a strain.", "known_error": "It reads high. For about 35 chalcogenides, the value at 300 K was a median 1.3 times the measured one, and 1.1 to 2.1 for eight in ten. Such cells' Young's moduli average about 14% under the measured ones, so the speeds are probably a little low.", "longitudinal_and_transverse_speeds_km_per_s": [2.03, 1.08], "at_300_k_w_per_m_k": 0.23, "at_high_temperature_w_per_m_k": 0.23}, "thermodynamics": {"method": "Our harmonic sums over the same r²SCAN+rVV10 modes of our DFT code, at constant volume.", "known_error": "They weren't checked against measurements. They leave out anharmonicity, expansion, the glass transition and the configurational entropy.", "heat_capacity_j_per_g_k": {"100 K": 0.205, "150 K": 0.239, "200 K": 0.255, "250 K": 0.263, "300 K": 0.268, "400 K": 0.273, "500 K": 0.276, "600 K": 0.277}, "vibrational_entropy_at_300_k_j_per_k_and_mole_of_atoms": 44.4, "zero_point_energy_mev_per_atom": 24.1}, "vibrations": {"method": "Our sums over the same harmonic r²SCAN+rVV10 modes and Allen–Feldman diffusivities of our DFT code, with the cells pooled. A participation ratio is 1 where all atoms share a mode's energy equally.", "known_error": "They weren't checked against measurements. In four cells of various glasses, VASP's wavenumbers agreed within about 5 cm⁻¹ (root mean square). So small a cell describes the lowest band poorly, and overstates a localised mode's participation ratio.", "columns": ["per cent of the modes", "their mean diffusivity in mm²/s", "per cent of the conductivity at 300 K", "their mean participation ratio at Γ", "per cent of the infrared intensity at Γ, by the Born charges of cells 1, 2, 4 and 5"], "by_wavenumber_per_cm": {"0 to 20": [3.9, 0.385, 16.0, 0.42, 0.4], "20 to 40": [11.1, 0.241, 28.2, 0.46, 1.7], "40 to 60": [12.2, 0.171, 21.9, 0.45, 3.5], "60 to 80": [11.1, 0.122, 14.2, 0.42, 3.8], "80 to 100": [10.4, 0.085, 9.1, 0.37, 5.3], "100 to 120": [8.9, 0.056, 5.2, 0.3, 7.0], "120 to 140": [4.8, 0.029, 1.4, 0.18, 4.9], "140 to 160": [1.9, 0.012, 0.2, 0.08, 4.1], "160 to 180": [2.8, 0.011, 0.3, 0.06, 4.7], "180 to 200": [6.0, 0.014, 0.8, 0.09, 7.1], "200 to 220": [5.7, 0.011, 0.6, 0.08, 5.3], "220 to 240": [4.3, 0.006, 0.2, 0.06, 4.8], "240 to 260": [4.7, 0.01, 0.4, 0.08, 13.2], "260 to 280": [6.3, 0.015, 0.9, 0.1, 20.0], "280 to 300": [3.9, 0.01, 0.3, 0.07, 8.6], "300 to 320": [1.9, 0.005, 0.1, 0.06, 5.6]}}, "dielectric_response": {"method": "Perturbation theory in r²SCAN+rVV10 by our DFT code, on one shifted k-point, with the ions' part from the harmonic modes at Γ. One soft mode can dominate that part in a cell, so these are medians over cells 1, 2, 4 and 5.", "known_error": "These weren't checked against measurements, and defect levels in a quenched cell's gap can inflate them. In 99 chalcogenide cells the electronic constant was a median 6% above that of a method in VASP, and the static one 9%. In cell 2, the program warned that the k-points may be too few for this response.", "electronic_dielectric_constant": 8.6, "static_dielectric_constant": 13.3, "mean_born_charges_e": {"Ge": 2.43, "Se": -0.74, "Te": 0.74}}, "run_times": ["r²SCAN+rVV10 relaxation, perturbation theory with a field and Allen–Feldman sums in our DFT code, 5 runs (100 atoms): 1,060 to 3,242 s each on 16 vCPUs (AMD EPYC).", "r²SCAN+rVV10 relaxation, perturbation theory and Allen–Feldman sums in our DFT code, 2 runs (100 atoms): 987 to 3,331 s each on 16 vCPUs (AMD EPYC)."]}